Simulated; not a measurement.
{"formula": "K2AgCuCl4", "space_group": "Imma", "property": "refractive index and optical absorption", "method": {"name": "r²SCAN+rVV10 by independent particles, moved to HSE06's gap, without excitons, local fields, phonons or spin–orbit coupling", "program": "dft", "known_error": "In our tests on 54 crystals with direct gaps over 1.2 eV, it missed the refractive index measured below the gap by 3% on average, while Abbe numbers were about a quarter too high, and absorption near the edge was often only half the measured."}, "notes": ["The onsets share the error of HSE06's gap. In our tests on 80 compounds of Cu or Ag, HSE06 missed the measured gap by 0.35 eV on average, and was usually too narrow.", "The remaining notes are on the crystal's structure and ground state.", "r²SCAN binds monovalent Cu in halides too weakly against divalent Cu and the metal, by 0.3 to 0.5 eV for each Cu atom in our tests against measurement. So it makes the real CuCl, CuBr and CuI unstable, and halides with less Cu too stable.", "r²SCAN+rVV10 puts Cu's and Ag's filled d levels too high, so such a compound's gap is typically 1 to 2 eV too narrow, and can close."], "caution": "The crystal's structure or ground state is in some doubt; see the notes after the results.", "structure": {"cell": {"a": 8.903, "b": 8.65, "c": 10.727}, "sites": [["K", "4a", 0, 0, 0], ["K", "4c", 0.25, 0.25, 0.25], ["Ag", "4b", 0, 0, 0.5], ["Cu", "4d", 0.25, 0.25, 0.75], ["Cl", "8h", 0, 0.0134, 0.2738], ["Cl", "8i", 0.2459, 0.25, 0.9524]], "relaxed_in": "r²SCAN+rVV10", "starting_structure": "a calculated one from the Alexandria database"}, "values": {"refractive_index_at_long_wavelengths": 1.71, "electronic_permittivity": 2.92, "refractive_index_at_589_nm": 1.73, "refractive_index_at_589_nm_by_polarisation": {"along a": 1.71, "along b": 1.71, "along c": 1.79}, "birefringence_at_long_wavelengths": 0.079, "birefringence_at_589_nm": 0.082, "abbe_number": 40, "onset_of_direct_absorption_at_1_per_μm_eV": 4.86, "onset_above_band_gap_eV": 1.02, "onset_of_direct_absorption_at_10_per_μm_eV": 6.24, "direct_absorption_at_589_nm_per_μm": 0, "efficiency_of_an_ideal_solar_cell_0.5_μm_thick_by_direct_absorption_percent": 0.0}, "ground_state": {"method": "r²SCAN+rVV10", "program": "dft", "energy_above_hull_meV_per_atom": 81, "magnetic_order": "none"}, "notes_on_the_results": {"notes": ["Every transition is moved up by 1.37 eV, which makes the least direct gap 3.84 eV, as in HSE06. That is also its band gap.", "The transition across r²SCAN+rVV10's least direct gap, at Γ, is forbidden or nearly so: its Kane energy 2|p|²/m is under 0.01 eV. The first transition at that point whose mean Kane energy is 1 eV or more lies 2.47 eV higher.", "Direct absorption that is under 1 per μm, but can still matter in a thick piece, begins at the least direct gap of 3.84 eV.", "Some polarisation reaches 1 per μm at 4.63 eV, and at 5.18 eV all of them do, a spread of 0.55 eV. By axis, it is first reached at 4.64 eV along a, 4.63 eV along b and 5.18 eV along c. In between, the strongest absorption falls back to 1.8 per μm, at 5.17 eV.", "Up to 11 eV, the mean ε₂, smoothed by 0.1 eV, has peaks of 3.6 at 8.7 eV and 4.8 at 10.1 eV.", "The remaining notes are on the crystal's structure and ground state.", "The crystal's relaxation moved far from the starting structure."]}, "run_times": {"this_property": ["HSE06 single point with band energies (16 atoms, 3×3×3 k-mesh, bands at 5 k-points): 36 s on 16 vCPUs (Intel Xeon).", "r²SCAN+rVV10 single point with independent-particle optics (16 atoms, 48 k-points, 159 bands, k·p interpolation between the k-points): 2.0 min on 4 vCPUs (Intel Xeon).", "r²SCAN+rVV10 single point with independent-particle optics (16 atoms, 48 k-points, 1 k-point for the optics, 29 empty bands): 70 s on 4 vCPUs (Intel Xeon).", "Together these used 22 vCPU-minutes."]}}